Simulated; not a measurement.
{"formula": "NaTl2NbSe4", "space_group": "I-4", "property": "relaxed structure and formation energy", "method": {"name": "r²SCAN+rVV10", "program": "our DFT code"}, "notes": ["The values with spin–orbit coupling rest on a further run, with no atom moved. All the others leave it out. In our tests on six compounds, our DFT code and VASP differed by 0.01 eV per atom on average in the coupling's effect on the formation energy.", "The hull is built from a list of measured and predicted phases of these elements, in the same method. Most of those were relaxed by a learned potential and then loosely by DFT, which in a few left the potential's cell as it was.", "In our tests the cohesive energies of 22 transition metals missed by 0.4 eV per atom on average, and a compound carries its elements' errors in proportion.", "Without spin–orbit coupling, which lowers free atoms of Tl, Pb, Bi and Po, the cohesive energy is too high.", "A label such as Tl1 counts that element's sites, in the structure's order.", "The formation energy is relative to bcc Na, hcp Tl, bcc Nb and trigonal Se.", "Our list of phases has no other structure of this formula, so none was compared.", "The gap in r²SCAN+rVV10 is typically 20 to 30% too narrow, by our tests."], "caution": "Some of these results are doubtful; see the notes after them.", "structure": {"cell": {"a": 7.933, "c": 8.026}, "sites": [["Na", "2a", 0, 0, 0], ["Tl", "2b", 0, 0, 0.5], ["Tl", "2c", 0, 0.5, 0.25], ["Nb", "2d", 0, 0.5, 0.75], ["Se", "8g", 0.1611, 0.3113, 0.922]], "relaxed_in": "r²SCAN+rVV10", "before_relaxation": {"source": "a calculated one from the Alexandria database", "space_group": "I-4", "cell": {"a": 6.913, "c": 12.546}, "sites": [["Na", "2a", 0, 0, 0], ["Tl", "2b", 0, 0, 0.5], ["Tl", "2c", 0, 0.5, 0.25], ["Nb", "2d", 0, 0.5, 0.75], ["Se", "8g", 0.1859, 0.2804, 0.8609]]}}, "values": {"formation_energy_eV_per_atom": -0.76, "energy_above_hull_meV_per_atom": 77, "cohesive_energy_eV_per_atom": 3.69, "band_gap_eV": 1.99, "gap_is_direct": false, "least_direct_gap_eV": 2.05, "density_g_per_cm3": 5.53, "volume_Å3_per_atom": 31.56, "magnetic_order": "none", "formation_energy_with_spin_orbit_eV_per_atom": -0.724, "band_gap_with_spin_orbit_eV": 1.92, "least_direct_gap_with_spin_orbit_eV": 1.99, "dimensions_of_bonding": 3, "is_polar": false, "nearest_neighbours_Å": {"Nb–Se": 2.4, "Na–Se": 2.85, "Tl–Se": 3.14}, "neighbours": {"Na": "4 Se at 2.85 Å [NaSe₄, with angles of 93 and 155°]", "Tl1": "4 Se at 3.14 Å [TlSe₄, with angles of 92 and 157°]", "Tl2": "8 Se (4 at 3.29 and 4 at 3.90 Å)", "Nb": "4 Se at 2.40 Å [NbSe₄ tetrahedron]", "Se": "1 Nb at 2.40 Å, 1 Na at 2.85 Å and 3 Tl (1 at 3.14, 1 at 3.29 and 1 at 3.90 Å)"}, "lowest_mixture_of_other_formulas": [{"formula": "Tl3NbSe4", "space_group": "I-43m", "share_of_atoms": 0.667, "formation_energy_eV_per_atom": -0.677, "structure_is_from": "the Materials Project"}, {"formula": "Na3NbSe4", "space_group": "C2/m", "share_of_atoms": 0.333, "formation_energy_eV_per_atom": -1.157, "structure_is_by_analogy": true}], "energy_above_that_mixture_meV_per_atom": 77}, "notes_on_the_results": {"notes": ["DFT reaches this structure both by itself and after a learned potential has taken the relaxation's first steps. No distortion of lower symmetry was looked for, except any that an order of spins or orbitals brings, so the crystal may be unstable against one.", "The crystal's relaxation moved far from the starting structure.", "Through its 4 Se, Na shares edges with 4 Tl, and corners with 4 Tl and 4 Nb. Through its 4 Se, Tl1 shares edges with 4 Tl, and corners with 4 Na and 4 Nb. Through its 8 Se, Tl2 shares edges with 4 Na, 4 Tl and 2 Nb, and corners with 8 Tl and 4 Nb. Through its 4 Se, Nb shares edges with 2 Tl, and corners with 4 Na and 8 Tl.", "No moments survive from a start with parallel spins.", "The band gap is indirect, from the zone-boundary point k = (0.5, 0.5, 0) to the zone-boundary point k = (0.5, 0, 0.5). The least direct gap lies at the zone-boundary point k = (0.5, 0.5, 0). Here k is in the reciprocal axes of the conventional cell."], "on_the_method": {"known_error": "On compounds with a large volume per atom in our tests, it missed measured formation enthalpies by 0.06 eV per atom and volumes by 1.7% on average. Its competing phases and elements may have used any of our builds. Put on one zero, their energies agreed within 0.13 meV per atom in nine of ten, but about one magnetic run in fifty ended in another state."}}, "run_times": {"relaxation_and_ground_state": ["The learned potential PET-MAD, first guess at the structure, which DFT may not use (8 atoms): 13 s on 4 vCPUs (AMD EPYC).", "Our DFT code, r²SCAN+rVV10 single point, 3 runs (8 atoms): from 8 s (3×3×3 k-mesh) to 14 s (32 k-points, spin-polarised) on 4 vCPUs (Intel Xeon), summing to 34 s.", "Our DFT code, r²SCAN+rVV10 relaxation, 3 runs (8 atoms): from 8 s (3×3×3 k-mesh, 2 steps) to 26 s (3×3×3 k-mesh, 13 steps) on 4 vCPUs (Intel Xeon), summing to 55 s.", "Our DFT code, r²SCAN+rVV10 relaxation (8 atoms, 192 k-points, 4 steps): 13 s on 16 vCPUs (Intel Xeon).", "Our DFT code, r²SCAN+rVV10 single point with band energies, 2 runs (8 atoms, 32 k-points): 12 s (bands at 13 k-points) and 18 s (bands at 42 k-points) on 4 vCPUs (Intel Xeon).", "Our DFT code, r²SCAN+rVV10+SOC single point with band energies (8 atoms, 3×3×3 k-mesh, bands at 9 k-points): 6 s on 16 vCPUs (AMD EPYC).", "Together these used 14 vCPU-minutes."]}}